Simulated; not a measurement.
{"formula": "C13H14N2O4S2", "space_group": "P2_1", "property": "electric field gradients and quadrupole couplings", "method": {"name": "r²SCAN+rVV10", "program": "dft", "known_error": "In our tests on 74 crystals, 83 quadrupole couplings of various elements lay typically 10% from the measured ones, and within 25% four times in five, though small ones can be far off."}, "notes": ["The gradients are for atoms at rest. Vzz is the tensor's principal value of largest size. A coupling is the size of eQVzz/h, for the isotope's tabulated quadrupole moment Q (Stone, IAEA, INDC(NDS)-0833, 2021). A site's number counts its element's sites in the structure's order.", "Our tests had no ²H, and no ¹⁴N in a molecule. Where water or a CH₃, NH₃ or NH₄ group turns, a measured coupling is an average, and can be far smaller.", "The remaining notes are on the crystal's structure and ground state.", "In a crystal of molecules, the gap in r²SCAN+rVV10 was typically 35 to 45% narrower than by G₀W₀ in our tests."], "caution": "Some of these results are doubtful; see the notes after them.", "values": {"sites": {"C1": {"Vzz_1e21_V_per_m2": 3.12, "asymmetry": 0.31}, "C2": {"Vzz_1e21_V_per_m2": 2.88, "asymmetry": 0.07}, "C3": {"Vzz_1e21_V_per_m2": 2.81, "asymmetry": 0.03}, "C4": {"Vzz_1e21_V_per_m2": 2.92, "asymmetry": 0.1}, "C5": {"Vzz_1e21_V_per_m2": 3.07, "asymmetry": 0.19}, "C6": {"Vzz_1e21_V_per_m2": -0.81, "asymmetry": 0.81}, "C7": {"Vzz_1e21_V_per_m2": 3.49, "asymmetry": 0.3}, "C8": {"Vzz_1e21_V_per_m2": 3.15, "asymmetry": 0.38}, "C9": {"Vzz_1e21_V_per_m2": 2.9, "asymmetry": 0.15}, "C10": {"Vzz_1e21_V_per_m2": -2.17, "asymmetry": 0.04}, "C11": {"Vzz_1e21_V_per_m2": -2.14, "asymmetry": 0.2}, "C12": {"Vzz_1e21_V_per_m2": 2.69, "asymmetry": 0.12}, "C13": {"Vzz_1e21_V_per_m2": 3.21, "asymmetry": 0.18}, "H1": {"Vzz_1e21_V_per_m2": 2.84, "asymmetry": 0.06, "isotope": "2H", "quadrupole_coupling_size_MHz": 0.196, "highest_NQR_line_MHz": 0.15}, "H2": {"Vzz_1e21_V_per_m2": 2.86, "asymmetry": 0.08, "isotope": "2H", "quadrupole_coupling_size_MHz": 0.198, "highest_NQR_line_MHz": 0.152}, "H3": {"Vzz_1e21_V_per_m2": 2.85, "asymmetry": 0.07, "isotope": "2H", "quadrupole_coupling_size_MHz": 0.197, "highest_NQR_line_MHz": 0.151}, "H4": {"Vzz_1e21_V_per_m2": 2.87, "asymmetry": 0.05, "isotope": "2H", "quadrupole_coupling_size_MHz": 0.198, "highest_NQR_line_MHz": 0.151}, "H5": {"Vzz_1e21_V_per_m2": 2.71, "asymmetry": 0.05, "isotope": "2H", "quadrupole_coupling_size_MHz": 0.187, "highest_NQR_line_MHz": 0.143}, "H6": {"Vzz_1e21_V_per_m2": 2.73, "asymmetry": 0.05, "isotope": "2H", "quadrupole_coupling_size_MHz": 0.189, "highest_NQR_line_MHz": 0.144}, "H7": {"Vzz_1e21_V_per_m2": 2.68, "asymmetry": 0.02, "isotope": "2H", "quadrupole_coupling_size_MHz": 0.185, "highest_NQR_line_MHz": 0.14}, "H8": {"Vzz_1e21_V_per_m2": 2.8, "asymmetry": 0.07, "isotope": "2H", "quadrupole_coupling_size_MHz": 0.193, "highest_NQR_line_MHz": 0.148}, "H9": {"Vzz_1e21_V_per_m2": 2.84, "asymmetry": 0.06, "isotope": "2H", "quadrupole_coupling_size_MHz": 0.196, "highest_NQR_line_MHz": 0.15}, "H10": {"Vzz_1e21_V_per_m2": 3.35, "asymmetry": 0.15, "isotope": "2H", "quadrupole_coupling_size_MHz": 0.232, "highest_NQR_line_MHz": 0.182}, "H11": {"Vzz_1e21_V_per_m2": 2.9, "asymmetry": 0.06, "isotope": "2H", "quadrupole_coupling_size_MHz": 0.201, "highest_NQR_line_MHz": 0.154}, "H12": {"Vzz_1e21_V_per_m2": 3.34, "asymmetry": 0.15, "isotope": "2H", "quadrupole_coupling_size_MHz": 0.231, "highest_NQR_line_MHz": 0.182}, "H13": {"Vzz_1e21_V_per_m2": 3.12, "asymmetry": 0.17, "isotope": "2H", "quadrupole_coupling_size_MHz": 0.216, "highest_NQR_line_MHz": 0.171}, "H14": {"Vzz_1e21_V_per_m2": 3.28, "asymmetry": 0.17, "isotope": "2H", "quadrupole_coupling_size_MHz": 0.227, "highest_NQR_line_MHz": 0.18}, "O1": {"Vzz_1e21_V_per_m2": 11.7, "asymmetry": 0.23, "isotope": "17O", "quadrupole_coupling_size_MHz": 7.22, "highest_NQR_line_MHz": 2.14}, "O2": {"Vzz_1e21_V_per_m2": 12.3, "asymmetry": 0.21, "isotope": "17O", "quadrupole_coupling_size_MHz": 7.62, "highest_NQR_line_MHz": 2.27}, "O3": {"Vzz_1e21_V_per_m2": 11.7, "asymmetry": 0.22, "isotope": "17O", "quadrupole_coupling_size_MHz": 7.23, "highest_NQR_line_MHz": 2.15}, "O4": {"Vzz_1e21_V_per_m2": 12.3, "asymmetry": 0.09, "isotope": "17O", "quadrupole_coupling_size_MHz": 7.58, "highest_NQR_line_MHz": 2.27}, "N1": {"Vzz_1e21_V_per_m2": -8.39, "asymmetry": 0.42, "Vzz_axis": "at 68° to the line to its nearest atom, an H", "isotope": "14N", "quadrupole_coupling_size_MHz": 4.15, "highest_NQR_line_MHz": 3.55}, "N2": {"Vzz_1e21_V_per_m2": -8.79, "asymmetry": 0.44, "Vzz_axis": "at 72° to the line to its nearest atom, an H", "isotope": "14N", "quadrupole_coupling_size_MHz": 4.35, "highest_NQR_line_MHz": 3.74}, "S1": {"Vzz_1e21_V_per_m2": 3.27, "asymmetry": 0.32, "isotope": "33S", "quadrupole_coupling_size_MHz": 5.49, "highest_NQR_line_MHz": 2.79}, "S2": {"Vzz_1e21_V_per_m2": 2.88, "asymmetry": 0.32, "isotope": "33S", "quadrupole_coupling_size_MHz": 4.83, "highest_NQR_line_MHz": 2.45}}}, "structure": {"cell": {"a": 10.647, "b": 5, "c": 12.613, "beta": 91.15}, "sites": [["C", "2a", 0.0144, 0, 0.3488], ["C", "2a", 0.0262, 0.7213, 0.7096], ["C", "2a", 0.0729, 0.3589, 0.5917], ["C", "2a", 0.1145, 0.783, 0.1519], ["C", "2a", 0.1474, 0.6388, 0.0627], ["C", "2a", 0.1493, 0.9131, 0.3455], ["C", "2a", 0.1509, 0.8014, 0.7097], ["C", "2a", 0.1826, 0.757, 0.2471], ["C", "2a", 0.1979, 0.4376, 0.5897], ["C", "2a", 0.2356, 0.6595, 0.649], ["C", "2a", 0.2493, 0.465, 0.0689], ["C", "2a", 0.2843, 0.5806, 0.2514], ["C", "2a", 0.3181, 0.4342, 0.163], ["H", "2a", 0.0404, 0.3327, 0.2439], ["H", "2a", 0.0327, 0.9107, 0.1473], ["H", "2a", 0.0424, 0.1854, 0.5467], ["H", "2a", 0.0942, 0.6612, -0.011], ["H", "2a", 0.1735, 0.7929, 0.4154], ["H", "2a", 0.1816, 0.9727, 0.7559], ["H", "2a", 0.2105, 0.0899, 0.3491], ["H", "2a", 0.2652, 0.3251, 0.544], ["H", "2a", 0.3374, 0.5553, 0.3252], ["H", "2a", 0.3661, 0.6814, 0.8833], ["H", "2a", 0.3965, 0.2972, 0.1683], ["H", "2a", 0.4641, 0.4026, 0.7239], ["H", "2a", 0.4819, 0.5025, 0.94], ["H", "2a", 0.5023, 0.4219, 0.5923], ["O", "2a", 0.1894, 0.2813, 0.8828], ["O", "2a", 0.3644, 0.0597, 0.9832], ["O", "2a", 0.409, 0.9517, 0.7349], ["O", "2a", 0.415, 0.8804, 0.5409], ["N", "2a", 0.3998, 0.4929, 0.8963], ["N", "2a", 0.4854, 0.5216, 0.6611], ["S", "2a", 0.297, 0.3003, 0.953], ["S", "2a", 0.3922, 0.7744, 0.6455]], "relaxed_in": "r²SCAN+rVV10", "starting_structure": "a measured one from the Crystallography Open Database"}, "ground_state": {"method": "r²SCAN+rVV10", "program": "dft", "energy_above_hull_meV_per_atom": 219, "magnetic_order": "none"}, "notes_on_the_results": {"notes": ["By Löwdin's projections, N1's p orbital along the axis of Vzz holds 1.75 electrons, and the two across it 1.30 each on average; N2's p orbital along the axis of Vzz holds 1.78 electrons, and the two across it 1.30 each on average. These counts move charge from anions to cations, so they compare only between sites with like neighbours, and to about 0.03 electron. In our tests such counts followed large changes of a gradient, but not always those of about 10%.", "Where the asymmetry is near 1, Vzz's sign and axis say little."]}, "run_times": {"this_property": ["r²SCAN+rVV10 single point with electric field gradients (70 atoms, 72 k-points): 49 s on 16 vCPUs (Intel Xeon).", "r²SCAN+rVV10 single point (70 atoms, 72 k-points): 99 s on 16 vCPUs (Intel Xeon).", "Together these used 39 vCPU-minutes."]}}